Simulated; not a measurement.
{"formula": "CePdSb", "space_group": "P6_3/mmc", "property": "magnetic ground state among collinear orders", "method": {"name": "r²SCAN", "program": "dft", "known_error": "On compounds of Ce, Yb and the actinides in our tests, it told rightly whether a magnet has a net moment or is an antiferromagnet in 29 of 41, and gave moments to 30 of 43 that have no magnetic order."}, "notes": ["The moments are spins alone, and a site's is that within a sphere whose radius is about 0.4 of its atom's shortest bond.", "The values with spin–orbit coupling rest on a further run, with no atom moved and the spins started along c. All the others leave it out.", "r²SCAN leaves the 4f electron of trivalent Ce at the Fermi level, which can make an insulator a metal. A partly filled 4f shell has several states in r²SCAN, and a calculation can end in one that is up to 0.1 eV per atom above the lowest.", "In our tests on intermetallic compounds and pnictides of trivalent Ce, HSE06 closed so narrow a gap in about half, and widened it in most others. So the gap in r²SCAN can be too wide as well as too narrow, and the crystal may be a metal.", "The moment on Ce is the spin alone, without the orbital moment, which opposes the spin and is usually larger."], "caution": "Some of these results are doubtful; see the notes after them.", "structure": {"cell": {"a": 4.608, "c": 8.114}, "sites": [["Ce", "2a", 0, 0, 0], ["Pd", "2c", "1/3", "2/3", 0.25], ["Sb", "2d", "1/3", "2/3", 0.75]], "relaxed_in": "r²SCAN", "starting_structure": "a calculated one from the Materials Project"}, "values": {"magnetic_order": "antiferromagnetic", "kind_of_order_is_decided_in_this_method": false, "net_moment_μB_per_formula_unit": 0.0, "site_moments_μB": {"Ce": [1.05, -1.05]}, "with_spin_orbit": {"sizes_of_spin_moments_μB": {"Ce": 1.04}}, "without_it_on_the_same_k_points": {"sizes_of_spin_moments_μB": {"Ce": 1.05}}, "list_of_orders": [{"order": "the ground state's order (spins opposed in none of the Ce–Ce pairs at 4.06 Å and 2/3 at 4.61 Å)", "energy_meV_per_magnetic_atom": -0.8}, {"order": "parallel spins", "energy_meV_per_magnetic_atom": 0}, {"order": "spins opposed in half of the Ce–Ce pairs at 4.06 Å and 2/3 at 4.61 Å", "energy_meV_per_magnetic_atom": 0.9}, {"order": "spins opposed in half of the Ce–Ce pairs at 4.06 Å and none at 4.61 Å", "energy_meV_per_magnetic_atom": 1.4}, {"order": "spins opposed in all of the Ce–Ce pairs at 4.06 Å and none at 4.61 Å", "energy_meV_per_magnetic_atom": 1.9}]}, "measured": ["The measured magnetic order is ferromagnetic, at 4.2 K, by magnetic susceptibility (Malik and Adroja, Physical Review B, 1991).", "A real order can be non-collinear, or repeat over a longer distance than any of the few arrangements that are calculated.", "Measured on CePdSb (hexagonal): saturation moment per atom 0.4 μB (4.2 K, magnetization isotherm)."], "ground_state": {"method": "r²SCAN", "program": "dft", "energy_above_hull_meV_per_atom": 0}, "notes_on_the_results": {"notes": ["By their coarse meshes of k-points, the list's energies can be several meV off.", "The magnetic order is undecided, since the lowest states are too close to rank with confidence. One of them has a net moment of 1.0 μB per formula unit, and the values are for another. Spins are parallel out to 4.06 Å, and opposed in 2/3 of the Ce–Ce pairs at 4.61 Å and in 2/3 at 6.14 Å. The spins form alternating (100) layers, 4.0 Å apart.", "This is the lowest state found from seven collinear starts. The list's distances and energies, per Ce, are from rougher runs with fewer k-points, on the structure relaxed from parallel spins. With the full k-points, and relaxed only where that promised a gain, this state lies 1.3 meV per Ce below parallel spins. Relaxing this order promised next to no gain, so its structure is the one to which the parallel start relaxed. The list leaves out further states, from +2.7 up."]}}